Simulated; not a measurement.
{"formula": "Sr2Au3Sn6", "space_group": "P-62m", "property": "optical response and colour of a metal", "method": {"name": "r²SCAN", "program": "dft", "known_error": "In our tests on 21 metals, its reflectance near 633 nm missed the measured one by 4 percentage points in the median, but by 19 to 28 in copper, TiN and AuAl₂, and in an earlier test by 38 in VN."}, "notes": ["The spectrum is that of independent particles, without local fields or spin–orbit coupling. The free electrons' damping isn't calculated, but taken as 0.1 eV. The transitions between bands are smeared by 0.1 eV, and their lifetimes, which would smooth peaks and dips, are left out.", "A reflectance is a flat surface's at normal incidence, and the colour is that of its mirror reflection in daylight. They and ε are means over polarisations. The film is free-standing and has that mean ε, and the sunlight is AM1.5G. The sphere is far smaller than the wavelength, and a value for a range is a mean over photon energy. The dip is the lowest clear local minimum from 390 to 750 nm, and its place is only rough.", "r²SCAN puts the filled d bands of Au too high, so any transitions from them begin too low, in a true metal by some tenths of an eV.", "The lowest plasmon is taken as the first energy at which ε₁ rises through zero with an ε₂ under 2, or under 5 if that zero is sharp. The strongest peak of energy loss can lie far higher. Over 8 eV ε₁ often grazes zero, so the plasmon can be many eV wide, and another zero could have counted. Its energy hasn't been tested against measurement.", "The remaining notes are on the crystal's structure and ground state.", "r²SCAN puts grey tin, the reference for Sn, about 0.1 eV per atom too far below white tin, the metal (against the real difference in Mehl et al., arXiv:2010.07168). So a metal's formation energy can be about 0.1 eV too high for each Sn atom, as our fit to measured intermetallics also finds, with a wide scatter. That changes its energy above the hull only where elemental Sn is a competing phase."], "values": {"unscreened_plasma_energy_of_free_electrons_eV": 3.38, "least_unscreened_plasma_energy_over_polarisations_eV": 2.98, "polarisation_of_plasmon_and_onset": "along c", "lowest_plasmon_eV": 12.12, "interband_onset_eV": null, "reflectance_percent": {"450 nm": 58, "550 nm": 58, "633 nm": 63, "650 nm": 62}, "permittivity_at_633_nm": {"ε1": -5.4, "ε2": 27}, "dip_in_reflectance": {"wavelength_nm": 520, "reflectance_percent": 55}, "interband_ε2": {"0.5 eV": 52, "0.75 eV": 54, "1 eV": 45, "1.25 eV": 29, "1.5 eV": 26, "2 eV": 26, "3 eV": 18, "5 eV": 3.7}, "plasmonic_quality_−ε1/ε2_at_633_nm": 0.2, "colour_CIELAB": {"L*": 81, "a*": 5, "b*": 1, "C*": 5}, "sunlight_absorbed_by_an_opaque_piece_percent": 38, "daylight_through_a_10_nm_film_percent": 21, "width_of_hyperbolic_range_eV": 0.0, "absorption_of_a_small_sphere_in_water_um2_per_um3": {"400 to 700 nm": 13, "700 to 1350 nm": 4.5}, "mean_interband_ε2_from_800_to_2500_nm": 41}, "structure": {"cell": {"a": 8.435, "c": 4.829}, "sites": [["Sr", "2c", "1/3", "2/3", 0], ["Au", "3g", 0.3593, 0, 0.5], ["Sn", "3f", 0.2059, 0, 0], ["Sn", "3g", 0.6777, 0, 0.5]], "relaxed_in": "r²SCAN", "starting_structure": "a calculated one from the Alexandria database"}, "ground_state": {"method": "r²SCAN", "program": "dft", "energy_above_hull_meV_per_atom": 77, "magnetic_order": "none"}, "notes_on_the_results": {"notes": ["The free electrons' plasma energy is 3.38 eV (3.0 across c and 4.1 along c). The plasmon is given for light polarised along c, where the crystal conducts best. With the transitions between bands, the lowest plasmon lies at 12.12 eV, where that polarisation's ε₁ rises through zero and ε₂, with the free electrons' part, is 0.59.", "For light polarised along c, the ε₂ of the transitions between bands is already over 1 at 0.3 eV, the lowest energy that is looked at, so no onset is given. A clear window, in which it stays under 1 just above the plasmon, is looked for only where the plasmon lies under 5 eV.", "At 633 nm, depending on the polarisation, it reflects 61% across c and 67% along c, a contrast of 6 points.", "The absorption of a small sphere of it in water has no strong, clear peak between 0.5 and 5 eV, but rises to 139 μm² per μm³ by 5 eV. The sphere's plasmon needs ε₁ near −3.5 and a small ε₂.", "From 1.22 eV to 1.86 eV, ε₁ is negative for one polarisation and positive for another, and that is the widest of several such stretches. But to count as hyperbolic it has to be larger in size than ε₂ in both, and no such range is 0.05 eV wide. Within that stretch it comes nearest at 1.47 eV, where ε is 5.4 + 26i across c and −5.5 + 26i along c."]}, "run_times": {"this_property": ["r²SCAN single point with independent-particle optics (11 atoms, 225 k-points, 173 bands, k·p interpolation between the k-points): 2.3 min on 4 vCPUs (AMD EPYC)."]}}